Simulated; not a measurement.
{"formula": "Y4Mg3Al", "space_group": "R-3m", "property": "plasma frequency and Fermi velocity", "method": {"name": "r²SCAN", "program": "The DFT code and BoltzTraP2 26.3.1", "known_error": "In our tests on 28 metals, its plasma frequencies missed the measured ones by 13% in the median and were mostly too high, most of all in the magnets Fe and FeSn, at 1.7 and 2.6 times the measured."}, "notes": ["BoltzTraP2 interpolated the bands from 728 irreducible k-points. The sums over the Fermi surface are at 300 K, without spin–orbit coupling. The plasma frequency is Drude's, unscreened. All electrons are taken to have one mean free path λ, which isn't calculated. Correlations that make electrons heavier are left out."], "structure": {"cell": {"a": 5.306, "c": 26.021}, "sites": [["Y", "6c", 0, 0, 0.1285], ["Y", "6c", 0, 0, 0.3788], ["Mg", "3a", 0, 0, 0], ["Mg", "6c", 0, 0, 0.2535], ["Al", "3b", 0, 0, 0.5]], "relaxed_in": "r²SCAN", "starting_structure": "a calculated one from the Alexandria database"}, "values": {"plasma_frequency_eV": 2.79, "rms_fermi_velocity_1e5_m_per_s": 3.04, "resistivity_times_mean_free_path_1e-16_ohm_m2": 20.2, "lowest_plasma_frequency_eV": 2.52, "highest_plasma_frequency_eV": 2.91, "resistivity_times_mean_free_path_along_best_axis_1e-16_ohm_m2": 18.5, "resistivity_times_mean_free_path_along_worst_axis_1e-16_ohm_m2": 24.8}, "ground_state": {"method": "r²SCAN", "program": "dft", "energy_above_hull_meV_per_atom": 3, "magnetic_order": "none"}, "notes_on_the_results": {"notes": ["The plasma frequency is 2.91 eV in the ab plane and 2.52 along c, with a root mean square of 2.79. On their own k-mesh, these sums have 0.85 states per eV and atom at the Fermi level.", "The resistivity times λ is 18.5 × 10⁻¹⁶ Ω m² in the ab plane and 24.8 along c, with a harmonic mean of 20.2."]}, "run_times": {"this_property": ["r²SCAN single point with band energies (8 atoms, 256 k-points, bands at 48 k-points): 15 s on 4 vCPUs (AMD EPYC).", "r²SCAN single point with band energies, 6 runs (8 atoms, 256 k-points): from 11 s (bands at 290 k-points) to 17 s (bands at 320 k-points) on 16 vCPUs (AMD EPYC), summing to 80 s.", "BoltzTraP2, band interpolation and Boltzmann transport, 4 runs (8 atoms, 7 bands): from 3 s (48 irreducible k-points) to 5 s (728 irreducible k-points) on 4 vCPUs (AMD EPYC), summing to 15 s.", "Together these used 23 vCPU-minutes."]}}